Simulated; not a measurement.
{"formula": "Sr2ScWO6", "space_group": "R-3", "property": "surface energy and band edges", "of": {"face": "(0 1 -1 2)", "terminations": ["Sr2O2, with 2 O at 1.79 Å beneath it as cut", "2 O, with ScW at 0.22 Å beneath it as cut"]}, "method": {"name": "r²SCAN+U (U = 3 eV on W) on a slab", "program": "dft"}, "notes": ["Those differ slightly, which adds to the error of any difference between the runs, and can by itself fail a check.", "The cut breaks 18.6 Sr–O (2.56 to 2.83 Å), 3.1 Sc–O (2.09 Å) and 3.1 W–O (1.97 Å) bonds per nm², besides 6.2 Sr–O (3.18 Å) contacts, for the two new faces together.", "The slab's two sides differ, so its energy and stress are their means, and any pair of numbers is in the order of the terminations.", "In the slab's middle, the orbitals that have a U started from the crystal's own filling. Near its faces they went on from a thinner slab's, which had started from that too. The free atoms were slightly shaken. The outer ions' other fillings weren't searched, and one may lie lower.", "The slab is bare and stoichiometric. A learned potential (PET-OMat) chose its cut and starting positions, from which r²SCAN+U relaxed it, with its middle held.", "The values leave out spin–orbit coupling.", "The remaining notes are on the crystal's structure and ground state.", "The gap in r²SCAN+U may be too narrow, but a U on Mo or W can also open a gap in a crystal that is really a metal.", "The magnetic orders were compared without spin–orbit coupling, which is strong on W, and can change which is lowest.", "r²SCAN+U can choose the wrong magnetic order, or give one to a crystal that really has none.", "A U can give moments to a compound with one d electron that really has none, as it does the metal SrVO₃, and VO₂, whose ions really pair.", "With a U, an order of the d orbitals can distort a crystal far more than it really does."], "caution": "Some of these results are doubtful; see the notes after them.", "structure": {"cell": {"a": 5.735, "c": 13.625}, "sites": [["Sr", "6c", 0, 0, 0.251], ["Sc", "3a", 0, 0, 0], ["W", "3b", 0, 0, 0.5], ["O", "18f", 0.0079, 0.4502, 0.2467]], "relaxed_in": "r²SCAN+U (U = 3 eV on W)", "starting_structure": "a calculated one, made by putting other elements into a structure from the Materials Project or the Crystallography Open Database and relaxing it with the learned potential PET-OMat", "slab": {"atoms": 100, "thickness_A": 20.1, "surface_cell": {"a": 5.74, "b": 11.24, "gamma": 90.0}}}, "values": {"mean_surface_energy_J_per_m2": null, "ionisation_energy_eV": null, "electron_affinity_eV": null}, "ground_state": {"method": "r²SCAN+U", "program": "dft", "energy_above_hull_meV_per_atom": 0, "magnetic_order": "antiferromagnetic"}, "notes_on_the_results": {"notes": ["The slab, or the cell that it's set against, may not have kept the crystal's state of spins and orbitals. So its figures are unreliable, and none is given as a value.", "The remaining notes are on the crystal's structure and ground state.", "The crystal's relaxation began in space group I4/m with 10 atoms in the primitive cell, and didn't keep that symmetry.", "The lowest calculated mixture of competing phases rests on the fitted energy of W, with which that metal's compounds are usually off by 0.1 eV for each of its atoms, and seldom by over 0.3. Alloys and other metal-rich compounds of W are left out in r²SCAN+U, and one of them might lower the mixture."], "on_the_method": {"known_error": "None applies, since it gives no value."}}, "run_times": {"this_property": ["The learned potential PET-OMat, first guess at the structure, which DFT may not use (20 atoms): 10 s on 4 vCPUs (AMD EPYC).", "The learned potential PET-OMat, screening and relaxations of candidate slabs, 4 runs: from 99 s (at most 96 atoms, 1 face) to 5.9 min (at most 200 atoms, 4 faces) on 16 vCPUs, summing to 14 min.", "r²SCAN+U single point, 11 runs (spin-polarised): from 24 s (20 atoms, 100 k-points) to 30 min (60 atoms, 100 k-points, cell with vacuum) on 16 vCPUs, summing to 77 min.", "r²SCAN+U relaxation in a fixed cell, 6 runs (spin-polarised): from 42 s (20 atoms, 120 k-points, 6 steps) to 21 min (60 atoms, 12 k-points, cell with vacuum, 15 steps) on 16 vCPUs, summing to 44 min.", "r²SCAN+U single point with band energies, 3 runs (spin-polarised): from 5 s (20 atoms, 32 k-points, bands at 1 k-point) to 3.9 min (100 atoms, 15 k-points, bands at 22 k-points, cell with vacuum) on 16 vCPUs (AMD EPYC), summing to 4.1 min.", "r²SCAN+U relaxation in a fixed cell, with its SCF unconverged (80 atoms, 12 k-points, spin-polarised, cell with vacuum): 35 min on 16 vCPUs (Intel Xeon).", "r²SCAN+U relaxation in a fixed cell, unfinished (80 atoms, 12 k-points, spin-polarised, cell with vacuum): 5.0 h on 32 vCPUs (Intel Xeon).", "r²SCAN+U single point, with its SCF unconverged, 2 runs (100 atoms, 15 k-points, spin-polarised, cell with vacuum): 49 to 61 min each on 16 vCPUs (AMD EPYC).", "r²SCAN+U single point, out of memory (100 atoms, 15 k-points, spin-polarised, cell with vacuum): 6 s on 32 vCPUs (Intel Xeon).", "HSE06 single point with band energies (20 atoms, 32 k-points, bands at 2 k-points, spin-polarised): 2.3 min on 16 vCPUs (AMD EPYC).", "PBEsol+U single point, 2 runs (20 atoms, 12 k-points, spin-polarised): 11 to 12 s each on 4 vCPUs (AMD EPYC).", "PBEsol+U search for the lowest filling of the orbitals (20 atoms, 12 k-points, spin-polarised, light settings): 42 s on 4 vCPUs (AMD EPYC).", "HSE06 single point with band energies (20 atoms, 32 k-points, bands at 2 k-points, spin-polarised): 3.7 min on 16 vCPUs (AMD EPYC).", "Together these used 238 vCPU-hours.", "These runs were for 5 cuts of its faces together."]}}